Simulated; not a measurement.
{"formula": "Na2Mg2P3O9N", "space_group": "P2_13", "property": "elastic stiffness", "method": {"name": "r²SCAN, from the stresses under strains of about 1% with the atoms relaxed, at 0 K", "program": "dft", "known_error": "In our tests of r²SCAN on semiconductors and insulators without moments, the bulk modulus was typically 6% from the measured one (167 crystals), and the shear modulus 4%, mostly too high (57)."}, "notes": ["The constants are the independent ones, in Voigt's notation.", "The first three moduli are a polycrystal's, as Hill's means of Reuss's and Voigt's bounds, and they give the sound speeds and the Debye temperature. The hydrostatic bulk modulus is a single crystal's, in the limit of zero pressure. The minimum conductivity is Cahill's estimate of what vibrations alone would carry in the same solid fully disordered, at high temperature, and isn't the crystal's.", "An elastically stable crystal can still have unstable vibrations.", "The remaining notes are on the crystal's structure and ground state.", "The gap in r²SCAN is typically 20 to 30% too narrow, by our tests."], "values": {"bulk_modulus_GPa": 74.2, "shear_modulus_GPa": 38.5, "young_modulus_GPa": 98.5, "poisson_ratio": 0.28, "elastically_stable": true, "elastic_constants_GPa": {"C11": 103, "C12": 59.9, "C44": 56.8}, "density_g_per_cm3": 2.91, "hydrostatic_bulk_modulus_GPa": 74.2, "bulk_modulus_bounds_GPa": [74.2, 74.2], "shear_modulus_bounds_GPa": [34.3, 42.7], "universal_anisotropy_index": 1.2, "bulk_over_shear_modulus": 1.93, "young_moduli_along_x_y_z_GPa": [58.9, 58.9, 58.9], "linear_compressibilities_along_x_y_z_per_TPa": [4.49, 4.49, 4.49], "longitudinal_sound_speed_km_per_s": 6.57, "transverse_sound_speed_km_per_s": 3.64, "mean_sound_speed_km_per_s": 4.05, "debye_temperature_K": 533, "minimum_lattice_thermal_conductivity_W_per_m_K": 1.5}, "structure": {"cell": {"a": 9.238}, "sites": [["Na", "4a", 0.0377, 0.0377, 0.0377], ["Na", "4a", 0.7942, 0.7942, 0.7942], ["Mg", "4a", 0.3983, 0.3983, 0.3983], ["Mg", "4a", 0.5768, 0.5768, 0.5768], ["P", "12b", 0.0908, 0.261, 0.3415], ["O", "12b", 0.0041, 0.1333, 0.3993], ["O", "12b", 0.0132, 0.8711, 0.222], ["O", "12b", 0.0481, 0.806, 0.8263], ["N", "4a", 0.1994, 0.1994, 0.1994]], "relaxed_in": "r²SCAN", "starting_structure": "a measured one from the Crystallography Open Database"}, "ground_state": {"method": "r²SCAN", "program": "dft", "energy_above_hull_meV_per_atom": 0, "magnetic_order": "none"}, "run_times": {"this_property": ["r²SCAN relaxation in a fixed cell for the elastic constants, 3 runs (68 atoms, 32 k-points): from 20 s (2 steps) to 81 s (5 steps) on 16 vCPUs (AMD EPYC), summing to 3.0 min."]}}